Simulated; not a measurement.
{"formula": "LiB3O5", "space_group": "Pna2_1", "property": "refractive index and optical absorption", "method": {"name": "r²SCAN by independent particles, moved to HSE06's gap, without excitons, local fields, phonons or spin–orbit coupling", "program": "dft", "known_error": "In our tests on 54 crystals with direct gaps over 1.2 eV, it missed the refractive index measured below the gap by 3% on average, while Abbe numbers were about a quarter too high, and absorption near the edge was often only half the measured."}, "notes": ["The onsets share the error of HSE06's gap. In our tests on 19 crystals other than halides to which it gave over 6 eV, HSE06 missed the measured gap, mostly an edge of absorption, by 0.65 eV on average, and was usually too narrow.", "The remaining notes are on the crystal's structure and ground state.", "The gap in r²SCAN is typically 20 to 30% too narrow, by our tests."], "structure": {"cell": {"a": 8.383, "b": 7.346, "c": 5.188}, "sites": [["Li", "4a", 0.0826, 0.0685, 0], ["B", "4a", 0.0093, 0.6647, 0.1368], ["B", "4a", 0.1575, 0.7486, 0.7591], ["B", "4a", 0.195, 0.4422, 0.9407], ["O", "4a", 0.0589, 0.7986, 0.963], ["O", "4a", 0.0854, 0.5033, 0.1412], ["O", "4a", 0.1164, 0.2941, 0.7934], ["O", "4a", 0.1601, 0.8733, 0.5637], ["O", "4a", 0.2405, 0.5901, 0.7596]], "relaxed_in": "r²SCAN", "starting_structure": "a measured one from the Crystallography Open Database"}, "values": {"refractive_index_at_long_wavelengths": 1.59, "electronic_permittivity": 2.53, "refractive_index_at_589_nm": 1.6, "refractive_index_at_589_nm_by_polarisation": {"along a": 1.58, "along b": 1.62, "along c": 1.6}, "birefringence_at_long_wavelengths": 0.041, "birefringence_at_589_nm": 0.043, "abbe_number": 88, "onset_of_direct_absorption_at_1_per_μm_eV": 8.69, "onset_above_band_gap_eV": 0.34, "onset_of_direct_absorption_at_10_per_μm_eV": 8.96, "direct_absorption_at_589_nm_per_μm": 0, "efficiency_of_an_ideal_solar_cell_0.5_μm_thick_by_direct_absorption_percent": 0.0}, "measured": ["Measured: refractive index 1.6 (single crystal).", "Measured: refractive index 1.6053 (single crystal, at 1079 nm, biaxial crystal).", "Measured: size of the birefringence 0.043 (single crystal, at 532 nm).", "Measured: size of the birefringence 0.0399 (single crystal).", "Measured: size of the birefringence 0.045 (single crystal, approximate)."], "ground_state": {"method": "r²SCAN", "program": "dft", "energy_above_hull_meV_per_atom": 0, "magnetic_order": "none"}, "notes_on_the_results": {"notes": ["Every transition is moved up by 1.18 eV, which makes the least direct gap 8.35 eV, as in HSE06. That is also its band gap.", "The transition across r²SCAN's least direct gap, at Γ, is weak: its Kane energy 2|p|²/m is 0.04 eV, as a mean over polarisations (0.00 along a, 0.11 along b and 0.00 along c). The first transition at that point whose mean Kane energy is 1 eV or more lies 0.79 eV higher.", "Direct absorption that is under 1 per μm, but can still matter in a thick piece, begins at the least direct gap of 8.35 eV.", "Some polarisation reaches 1 per μm at 8.66 eV, and at 8.79 eV all of them do, a spread of 0.13 eV. By axis, it is first reached at 8.79 eV along a, 8.66 eV along b and 8.77 eV along c.", "Up to 15 eV, the mean ε₂, smoothed, has a peak of 2.8 at 10.9 eV."]}, "run_times": {"this_property": ["HSE06 single point with band energies (36 atoms, 24 k-points, bands at 4 k-points): 36 s on 16 vCPUs (AMD EPYC).", "r²SCAN single point with independent-particle optics, 2 runs (36 atoms, 48 k-points): 34 s (1 k-point for the optics, 65 empty bands) and 8.7 min (92 empty bands) on 4 vCPUs (AMD EPYC).", "Together these used 47 vCPU-minutes."]}}